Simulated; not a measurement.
{"material": "Au", "structure_type": "fcc", "space_group": "Fm-3m (225)", "method": "Plane-wave PAW DFT, on a perfect, fully ordered crystal. r²SCAN, PBEsol and RPBE each relaxed it at 0 K within its space group, and searched its primitive cell for a lower electronic or magnetic state. Each keeps its own lattice. The main method is r²SCAN, whose lattice and moments any further method takes, with no such search. Spin–orbit coupling is left out unless it's named. The linearised Boltzmann equation was solved with harmonic phonons and their couplings from density-functional perturbation theory. It leaves out thermal expansion, anharmonicity, defects, and scattering by other electrons or by spins. A mean resistivity is that of the mean conductivity. A mean free path is the Fermi surface's ρλ over the resistivity, unless it's weighted by the current.", "lab_check": "This method passed its lab check on elemental metals. At room temperature the main method differed from the measured phonon-limited resistivities of 7 nonmagnetic cubic metals by 8% on average (6 too low), and gave no value for one hexagonal one. In the one magnet, whose scattering by spins it leaves out, it was 55% too low. It differed from less certain values for Ru by 13% on average (all too low).", "conventional_cell_by_method": {"r²SCAN": {"a_A": 4.1245}, "PBEsol": {"a_A": 4.0826}, "RPBE": {"a_A": 4.1981}}, "primitive_cell_in_r²SCAN": {"vectors_A": [[0.0, 2.0622, 2.0622], [2.0622, 0.0, 2.0622], [2.0622, 2.0622, 0.0]], "fractional_sites": [["Au", 0.0, 0.0, 0.0]]}, "by_method": {"r²SCAN": {"resistivity_uohm_cm": {"295 K": 2.81, "373 K": 3.57, "673 K": 6.48}, "at_295_K": {"mean_free_path_nm": 30.3, "current_weighted_mean_free_path_nm": 31.3}, "on_the_0_K_Fermi_surface": {"electron_phonon_coupling": 0.208, "transport_coupling": 0.205, "log_mean_phonon_meV": 8.71, "squared_plasma_energy_eV2": 83.4}}, "PBEsol": {"resistivity_uohm_cm": {"295 K": 2.35, "373 K": 2.99, "673 K": 5.43}, "at_295_K": {"mean_free_path_nm": 35.6, "current_weighted_mean_free_path_nm": 36.8}, "on_the_0_K_Fermi_surface": {"electron_phonon_coupling": 0.165, "transport_coupling": 0.165, "log_mean_phonon_meV": 9.35, "squared_plasma_energy_eV2": 79.6}}, "RPBE": {"resistivity_uohm_cm": {"295 K": 3.29, "373 K": 4.18, "673 K": 7.56}, "at_295_K": {"mean_free_path_nm": 26.8, "current_weighted_mean_free_path_nm": 27.7}, "on_the_0_K_Fermi_surface": {"electron_phonon_coupling": 0.218, "transport_coupling": 0.214, "log_mean_phonon_meV": 8.09, "squared_plasma_energy_eV2": 74.6}}, "r²SCAN with spin–orbit coupling": {"resistivity_uohm_cm": {"295 K": 3.27, "373 K": 4.15, "673 K": 7.52}, "at_295_K": {"mean_free_path_nm": 26.1, "current_weighted_mean_free_path_nm": 27.0}, "on_the_0_K_Fermi_surface": {"electron_phonon_coupling": 0.227, "transport_coupling": 0.225, "log_mean_phonon_meV": 8.4, "squared_plasma_energy_eV2": 78.8}}}, "mean_resistivity_at_295_K": {"range_across_methods_as_percent_of_their_mean": 32.0, "over_copper's_in_the_same_functional": {"r²SCAN": 1.7, "PBEsol": 1.45, "RPBE": 1.76, "r²SCAN with spin–orbit coupling": 1.97}}, "convergence_in_r²SCAN_at_295_K": {"meshes": {"electrons": [24, 24, 24], "phonons": [6, 6, 6], "scattering": [24, 24, 24]}, "compared_with": {"electrons": [36, 36, 36], "phonons": [9, 9, 9], "scattering": [34, 34, 34]}, "largest_change_of_the_resistivity_along_an_axis_percent": -0.1}, "run_times": ["r²SCAN relaxation of the crystal, with a search for lower electronic states, in the DFT code (1 atoms): 16 s on 16 vCPUs (AMD EPYC).", "PBEsol relaxation of the crystal, with a search for lower electronic states, in the DFT code (1 atoms): 14 s on 32 vCPUs (AMD EPYC).", "RPBE relaxation of the crystal, with a search for lower electronic states, in the DFT code (1 atoms): 15 s on 32 vCPUs (AMD EPYC).", "r²SCAN phonons and phonon-limited resistivity, in the DFT code, 3 runs (1 atoms): 109 to 511 s each on 32 vCPUs (AMD EPYC).", "PBEsol phonons and phonon-limited resistivity, in the DFT code, 2 runs (1 atoms): 84 to 90 s each on 32 vCPUs (AMD EPYC).", "RPBE phonons and phonon-limited resistivity, in the DFT code, 2 runs (1 atoms): 87 to 108 s each on 32 vCPUs (AMD EPYC).", "r²SCAN with spin–orbit coupling phonons and phonon-limited resistivity, in the DFT code, 2 runs (1 atoms): 296 to 311 s each on 32 vCPUs (AMD EPYC)."]}